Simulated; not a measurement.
{"defect": "Si in place of Hf", "place": "3.2 Å from the electrode's outer plane at interface 1, in the monoclinic HfO₂", "stack": "monoclinic HfO₂(001) between TaC(001) electrodes", "series": ["Si in place of the oxide's cation, in a stack of monoclinic HfO₂(001) between TaC(001) electrodes, by its depth", "Impurities in place of the oxide's cation at interface 1, in a stack of monoclinic HfO₂(001) between TaC(001) electrodes, by the element", "Si in place of the oxide's cation at the interface, for monoclinic HfO₂ between electrodes, by the electrode"], "model": "The clean cell has 310 atoms and an area of 132 Å², with sides of 11.5 and 11.6 Å. It repeats the electrode and the oxide with no vacuum, so it's a shorted capacitor with two interfaces, whose outer planes of metal are 19.3 Å apart. The electrode is 5 atomic planes of rock-salt TaC(001). It's strained by +1.8% and +0.5% in the plane, to fit the oxide, which has r²SCAN's lattice. The oxide has its exact formula, with no further oxygen for the electrode. From interface 1 to 2, its planes of 10 cations have 13, 17, 20, 20, 20, 18 and 12 O atoms before, between and after them. The electrode has drawn O outwards, so that the oxide's outer layers are rebuilt and have O vacancies of their own. The learned potential PET-MAD annealed its faces from 2200 K, with springs that kept the electrode whole and the layers from mixing. r²SCAN took the lowest of 2 such stacks, tried 14 local disturbances on it (none of the last round lowered it by over 0.06 eV), and relaxed its atoms and period. It is one model, and a real interface has many structures. ", "method": "Plane-wave PAW DFT, with waves that fade out about a cutoff of 510 eV and end at 561, a shifted 2×2×1 k-mesh and 0.2 eV of Gaussian smearing, extrapolated to none. The meta-GGA r²SCAN relaxed all the atoms. The screened hybrid HSE06, the meta-GGA LAK and the GGA PBEsol are single points on its structures. Each functional's last run had a search for lower electronic states, and a free spin unless a note says otherwise. A hybrid gives the oxide the widest gap of these, and is the least suited to the metal. The learned potential PET-MAD relaxed 15 starts at this site. r²SCAN relaxed 3 of the resulting forms. Before r²SCAN's lowest form was chosen, another learned potential relaxed 64 distortions of the best so far, and r²SCAN relaxed 3 of the new forms that it gave. The lattice is the clean stack's. Every formation energy includes r²SCAN's step to a 4×4×1 mesh, which is −0.06 eV. The oxide's band edges are its bulk's in the same functional, lined up by the potential at its inner atoms. The cell is neutral, so any charge on the defect comes from the electrodes, whose Fermi level sets it. Every value is for this cell's 7.5 × 10¹³ defects per cm², with no correction to a lone defect. Inside the oxide that density favours smaller charges, lowers a positive defect's levels and raises a negative one's. No value has vibrations or temperature.", "known_errors": "Against 10 measured barriers for electrons, in stacks with stoichiometric interfaces, HSE06 was 1.34 eV off on average (42% of their size), mostly too low. That failed our check, as it did no better between like cases than predicting no change. Against 8 measured barriers for electrons, in stacks with oxidised interfaces, HSE06 was 0.80 eV off on average (25% of their size), mostly too low. That failed our check, as it did no better between like cases than predicting no change. A defect's shift of the barrier had the measured sign in 9 of 9 cases in HSE06, as a median over sites, though 7 of those medians were under 0.1 eV. No formation energy or size of a shift was checked. Where this model's barriers differ from a real gate's, a defect inside the oxide can take another charge there, and its energy differs by about its charge times that. In r²SCAN, doubling the cell's area (at one k-point) lowered the formation energies of charged defects inside the oxide by 0.07 to 0.21 eV in HfO₂ (four cases, averaging 3.5% of their mean size) and by 0.4 to 0.5 eV in SiO₂ (three, 23%). It moved two in amorphous Al₂O₃ by −0.1 and +0.7 eV, the second of which had rebuilt the small cell's glass, and two at an interface by up to 0.06 eV. A harder search, from other random starts, agreed within 0.02 eV in 22 of 23 sampled cases, and lowered one O vacancy in a glass by 1.4 eV (23%). Both used only PET-MAD. Further starts from another learned potential lowered 5 of 50 cases by over 0.1 eV, by a median of 0.4 eV (19%) and up to 4.8, and the method says whether this case had those. No search annealed, so a lower form can still be missed, above all in a glass.", "notes": ["In r²SCAN O137 has left its site, 2.1 Å from the electrode's outer plane at interface 1, for a place 3.6 Å away and 4.4 Å from the electrode's outer plane at interface 1, in the monoclinic HfO₂. O132 also moved by over 1.7 Å. So the values are of the defect together with that rearrangement.", "In r²SCAN the bonding also changed over 5 Å from the defect (Ta119–O140, O157–Hf172, O157–Hf178 and Ta116–O157), which is particular to this model, and the bands' shifts include that dipole. Atoms there moved by up to 1.5 Å, so in another cell the energy could differ by half an eV or more.", "The barrier's shift is this form's, and not the defect's in general. In r²SCAN another form, in which no atom has left its site, is 1.01 eV higher, and at this cell's density shifts it by +0.07 eV instead of +0.67.", "The defect's forces on r²SCAN's structure reach 0.6 eV/Å in LAK, so a relaxation of its own would lower that energy.", "In LAK the spins of far atoms differ from the clean stack's, which adds noise to that energy.", "So the bands' shifts may include about that much of the stack's own rearrangement."], "conventions": "A formation energy exchanges atoms with Si and hcp Hf. A solid element has its r²SCAN structure and no spin, and a hybrid's energy for a metal is a doubtful zero. Edges and peaks count from the Fermi level, and the near atoms' places from the defect, with z rising through the oxide from interface 1 to 2. The barrier runs from the Fermi level to the oxide's conduction edge. The bands' shift fades towards a far electrode because the two are shorted. The barrier's shift follows that of the bands back to the nearer interface, and a positive one raises the electrode's effective work function. A peak is one in the density of Kohn–Sham states on the oxide's atoms near the defect, between −5 and +2.8 eV, and isn't a charge transition level. An orbital of both spins that lay wholly on those atoms would count as two states.", "the_site_in_the_clean_stack_in_r²SCAN": [{"atom": "Hf143", "bonds_angstrom": ["O 1.99", "O 2.06", "O 2.14", "O 2.15", "C 2.24", "O 2.46"], "bader_charge": 2.5}], "agreement_of_the_functionals": {"formation_energy": "the same sign in all, with a spread of 0.51 eV, or 25% of its mean size", "shift_of_the_barrier": "the same sign in all, with a spread of 0.17 eV, or 25% of its mean size"}, "relaxed_structure": {"r²SCAN": {"bonds_angstrom": {"Si311": {"O158": 1.66, "O137": 1.71, "O153": 1.75, "Hf147": 2.7}}, "new_bonds_between_host_atoms_angstrom": {"Ta109–O132": 2.5, "Ta119–O140": 2.62, "O132–Hf147": 2.41, "O137–Hf173": 2.21, "O137–Hf179": 2.13, "Hf148–O168": 2.12, "O157–Hf172": 2.35, "O157–Hf178": 2.37}, "broken_bonds_angstrom": {"C106–Hf148": 3.28, "Ta109–O137": 5.47, "C111–Hf142": 3.11, "Ta116–O157": 4.08, "O137–Hf147": 3.34, "Hf141–O170": 3.19}, "largest_move_of_a_host_atom_angstrom": {"within 5 Å": 3.64, "beyond": 1.54}, "near_atoms_angstrom": {"Si311": [0.0, 0.0, 0.0], "O158": [-1.21, 0.52, -1.01], "O137": [-0.4, 1.09, 1.25], "O153": [-0.18, -1.67], "Hf147": [2.67, 0.38, 0.12], "O164": [-2.36, -0.75, 1.48], "O132": [2.25, -1.81, -0.78], "O167": [2.1, 0.36, 2.11], "C105": [1.13, 0.76, -3.02], "O152": [2.26, 2.4, 0.51], "Hf149": [-1.77, 2.76, -0.65], "Ta110": [-1.08, 0.32, -3.14], "O133": [0.24, 3.17, -1.08], "Hf173": [1.14, 2.2, 2.38], "Hf179": [-2.02, 0.93, 2.63], "Hf148": [0.94, -3.37, 0.06], "Hf174": [-1.29, -2.33, 2.27]}}}, "other_minima_without_the_electronic_search": {"r²SCAN": [{"eV_higher": 0.55, "bonded_to": "four O"}, {"eV_higher": 0.71, "bonded_to": "three O and one Ta"}, {"eV_higher": 0.83, "bonded_to": "three O"}, {"eV_higher": 1.01, "bonded_to": "three O and one C"}]}, "electrons": {"HSE06": {"those_edges_as_the_layer_of_defects_shifts_them_eV": {"valence": -4.37, "conduction": 1.31}, "peaks_that_it_adds_in_that_gap": [{"eV": -2.1, "state": "filled", "states_on_the_near_atoms": 1.3, "mostly_on": ["Si311", "Hf147"]}], "bader_electrons_gained_by_the_electrode": -0.7, "bader_charges": {"Si311": 2.0, "O158": -1.56, "O137": -1.54, "O153": -1.51, "Hf147": 2.53}, "their_changes_from_the_clean_stack": {"O158": -0.2, "O137": -0.14, "O153": -0.16, "Hf147": -0.17}, "spin_on_the_near_atoms_muB": 0.01, "shift_of_the_oxide's_bands_eV_by_distance_from_that_interface": {"5 Å": 0.53, "10 Å": 0.36, "13 Å": 0.28, "15 Å": 0.17}}, "LAK": {"those_edges_as_the_layer_of_defects_shifts_them_eV": {"valence": -3.71, "conduction": 1.09}, "peaks_that_it_adds_in_that_gap": [{"eV": -1.82, "state": "filled", "states_on_the_near_atoms": 1.3, "mostly_on": ["Si311", "Hf147"]}], "bader_electrons_gained_by_the_electrode": -0.79, "bader_charges": {"Si311": 2.01, "O158": -1.57, "O137": -1.55, "O153": -1.52, "Hf147": 2.54}, "their_changes_from_the_clean_stack": {"O158": -0.2, "O137": -0.14, "O153": -0.17, "Hf147": -0.15}, "spin_on_the_near_atoms_muB": 0.04, "shift_of_the_oxide's_bands_eV_by_distance_from_that_interface": {"5 Å": 0.54, "10 Å": 0.36, "13 Å": 0.27, "15 Å": 0.17}}, "r²SCAN": {"oxide_edges_nearest_the_defect_in_the_clean_stack_eV": {"valence": -4.0}, "those_edges_as_the_layer_of_defects_shifts_them_eV": {"valence": -3.6, "conduction": 0.98}, "peaks_that_it_adds_in_that_gap": [{"eV": -1.68, "state": "filled", "states_on_the_near_atoms": 1.3, "mostly_on": ["Si311", "Hf147"]}], "bader_electrons_gained_by_the_electrode": -0.68, "bader_charges": {"Si311": 2.02, "O158": -1.55, "O137": -1.53, "O153": -1.5, "Hf147": 2.48}, "their_changes_from_the_clean_stack": {"O158": -0.21, "O137": -0.15, "O153": -0.17, "Hf147": -0.17}, "spin_on_the_near_atoms_muB": 0.01, "shift_of_the_oxide's_bands_eV_by_distance_from_that_interface": {"5 Å": 0.49, "8 Å": 0.41, "10 Å": 0.33, "13 Å": 0.25, "15 Å": 0.16}}, "PBEsol": {"those_edges_as_the_layer_of_defects_shifts_them_eV": {"valence": -3.19, "conduction": 0.78}, "peaks_that_it_adds_in_that_gap": [{"eV": -1.45, "state": "filled", "states_on_the_near_atoms": 1.3, "mostly_on": ["Si311", "Hf147"]}], "bader_electrons_gained_by_the_electrode": -0.6, "bader_charges": {"Si311": 1.99, "O158": -1.5, "O137": -1.48, "O153": -1.44, "Hf147": 2.35}, "their_changes_from_the_clean_stack": {"O158": -0.22, "O137": -0.15, "O153": -0.18, "Hf147": -0.18}, "spin_on_the_near_atoms_muB": 0.0, "shift_of_the_oxide's_bands_eV_by_distance_from_that_interface": {"5 Å": 0.41, "8 Å": 0.35, "10 Å": 0.28, "13 Å": 0.22, "15 Å": 0.13}}}, "run_times": ["search of the defect's forms with the learned potential PET-MAD (310 atoms): 332 s on 16 vCPUs (AMD EPYC).", "relaxation with r²SCAN, 8 runs (310 atoms): 148 to 1,585 s each on 32 vCPUs (AMD EPYC, AMD EPYC 9755, Intel Xeon).", "single point with r²SCAN, 3 runs (310 atoms): 524 to 6,007 s each on 32 vCPUs (AMD EPYC, Intel Xeon).", "relaxations with a learned potential, and not DFT (310 atoms): 13 s on one shared H100.", "run in the DFT code that needed a larger machine (310 atoms): 4,939 s on 60 vCPUs (Intel Xeon).", "single point with r²SCAN (310 atoms): 6,083 s on 60 vCPUs (Intel Xeon).", "single point with HSE06 (310 atoms): 305 s on one H200.", "single point with HSE06 (310 atoms): 912 s on one H100.", "single point with LAK, 2 runs (310 atoms): 1,358 to 9,450 s each on 32 vCPUs (AMD EPYC, AMD EPYC 9755).", "single point with PBEsol, 2 runs (310 atoms): 994 to 3,445 s each on 32 vCPUs (AMD EPYC, AMD EPYC 9755)."]}